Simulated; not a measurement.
{"formula": "TeSe5", "space_group": "C2", "property": "point defect", "of": {"defect": "Se vacancy", "site": ["Se", "4c", 0.1146, 0.6126, 0.3391]}, "method": {"name": "HSE06 supercell at one k-point, with the atoms held where r²SCAN+rVV10 left them after a search in PBEsol, and corrected for its size", "program": "VASP 6.6.1, with our DFT code for the band gap and the permittivities, and pydefect 0.10.1 for the correction", "known_error": "Seven anion vacancies' levels were 0.5 eV from measured ones on average."}, "notes": ["The remaining notes are on the crystal's structure and ground state.", "Without spin–orbit coupling, a narrow gap in r²SCAN+rVV10 of a compound of Sb, Te, Hg or Tl can be too wide as well as too narrow."], "caution": "Some of these results are doubtful; see the notes after them.", "values": {"host_band_gap_eV": 1.38, "stable_charges": null, "transition_levels": [{"charges": "+2/+1", "above_valence_band_eV": 0.28, "below_conduction_band_eV": 1.1}, {"charges": "+1/-1", "above_valence_band_eV": null, "below_conduction_band_eV": null}, {"charges": "-1/-2", "above_valence_band_eV": 0.83, "below_conduction_band_eV": 0.55}]}, "structure": {"cell": {"a": 7.542, "b": 4.278, "c": 10.382, "beta": 90.66}, "sites": [["Te", "2a", 0, 0, 0], ["Se", "2b", 0, 0.9516, 0.5], ["Se", "4c", 0.1146, 0.6126, 0.3391], ["Se", "4c", 0.1149, 0.6164, 0.824]], "relaxed_in": "r²SCAN+rVV10", "starting_structure": "a calculated one, made by putting other elements into a structure from the Materials Project or the Crystallography Open Database and relaxing it with the learned potential PET-OMat"}, "ground_state": {"method": "r²SCAN+rVV10", "program": "our DFT code", "energy_above_hull_meV_per_atom": 1, "magnetic_order": "none"}, "notes_on_the_results": {"notes": ["Charges from +2 to −2 were calculated, in a supercell of 48 atoms whose images lie 11.4 Å apart. There, at one mean-value k-point, away from Γ, VASP relaxed 17 defect structures with PBEsol, and then, with r²SCAN+rVV10, the best at each charge that the defect held. A relaxation stops, often at its first step in the second functional, once it is predicted to gain under 4 meV more in the first or 8 meV in the second, and that gain is counted. One that runs out of steps may have up to 50 meV left. The size correction (after Kumagai and Oba) uses a static permittivity of 12.1 to 19.0 by axis. Of three sites it is on the one that is lowest at a charge of 0, by 0.06 and 0.16 eV in PBEsol. Its other charges were started only there, and on another site its levels may differ. Of the five sites that Se has, only three were calculated.", "VASP then ran HSE06 on five of the defect's structures and on the perfect cell, with the atoms held. Those are the states that were stable in r²SCAN or might become so, and the hybrid hasn't tested any other charge. The valence-band top is the perfect cell's highest level, moved by r²SCAN's step from its k-point to the true top, and the gap of 1.4 eV is HSE06's by our DFT code. These values leave out spin–orbit coupling, which narrows the ground state's gap by 0.03 eV.", "At a charge of 0 it was run only without spin, between two states that have spin. So a lower state there may have been missed, and the level that skips it isn't settled.", "As the Fermi level rises through the gap, the defect's charge seems to go from +2 to +1, then −1, then −2. (+2/+1) lies 0.28 eV above the valence-band top and 1.10 eV below the conduction-band bottom. (+1/−1) isn't settled, and came out 0.63 eV above the valence-band top and 0.75 eV below the conduction-band bottom. It takes more than one electron at once, but there the charge 0 lies 0.02 eV higher, so near that a negative U isn't shown. (−1/−2) lies 0.83 eV above the valence-band top and 0.55 eV below the conduction-band bottom.", "Counting from the valence-band top, the study from r²SCAN+rVV10's energies, in the same gap, has (+2/+1) at 0.17 eV; (+1/−1) at 0.48 eV; (−1/−2) at 0.76 eV.", "At a charge of −1, with one unpaired electron and 69% of the atoms' spin on two Se, its 2 nearest Se (at first 2.38 to 2.41 Å away) move about 0.25 Å inwards. At a charge of +1, with one unpaired electron and 58% of the atoms' spin on one Se, its 2 nearest Se (at first 2.38 to 2.41 Å away) move by up to 0.8 Å outwards and 0.1 Å inwards. At a charge of −2, its 2 nearest Se (at first 2.38 to 2.41 Å away) move about 0.5 Å inwards, and two Se have formed a bond of 2.79 Å. At a charge of +2, its 2 nearest Se (at first 2.38 to 2.41 Å away) move about 0.8 Å outwards, and two Se have formed a bond of 2.42 Å.", "That near the valence-band top, and at so high a charge, (+2/+1) may not lie in the gap at all, given the error of the correction for the cell's size.", "The remaining notes are on the crystal's structure and ground state.", "The crystal's relaxation began in space group P1 with 6 atoms in the primitive cell, and ended within 0.03 Å of the higher symmetry of space group C2."]}, "run_times": {"this_property": ["Our DFT code, r²SCAN single point, 2 runs (6 atoms): 14 s (60 k-points) and 28 s (252 k-points) on 4 vCPUs (Intel Xeon).", "Our DFT code, r²SCAN single point with band energies, 5 runs (6 atoms): from 8 s (60 k-points, bands at 15 k-points) to 53 s (60 k-points, bands at 166 k-points) on 4 vCPUs, summing to 2.1 min.", "Our DFT code, HSE06 single point with band energies (6 atoms, 96 k-points, bands at 7 k-points): 2.3 min on 16 vCPUs (Intel Xeon).", "Our DFT code, r²SCAN DFPT Γ-point phonons, permittivity and Born charges with their ground state (6 atoms, 168 k-points, 1,014-point k-mesh for the density and further k-points of its own for the field's response): 5.0 min on 16 vCPUs (Intel Xeon).", "pydefect, finite-size charge corrections, 20 runs: 2 to 3 s each on 4 vCPUs, summing to 42 s.", "Its runs, timed or not, include those on the perfect crystal, and the semilocal search for the defect's structures."]}}